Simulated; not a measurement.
{"fragment": "Ni(CH3C(CH2)CH3)", "formula": "NiC4H8", "face": "NiAl(100)", "about": "Part of a network of reactions for the thermal atomic layer deposition of NiAl on itself. The slab was cut from the crystal at rev-vdW-DF2's lattice (a = 2.881 Å), and is 8.6 Å thick, with its lowest 57% of atoms held and Al outermost. In rev-vdW-DF2 its surface energy is 26% above that of the lowest face that was tried, (110), at chemical potentials midway between those of the film's equilibria with its two neighbouring solids. In rev-vdW-DF2's tests of this slab with Cl, CO and an adatom, a finer k-mesh than the energies' moved an energy of adsorption by up to 0.02 eV (1.4%), a wider cell (where the site was the same) by 0.007 eV (0.4%), and more held layers by 0.03 eV (1.9%), where the percentages are of those energies' mean size.", "method": "Plane-wave PAW DFT. rev-vdW-DF2 made the structures and vibrations, from starts that learned potentials proposed, and r²SCAN+rVV10, optB88-vdW and RPBE are single points on those structures. optB88-vdW is close kin to rev-vdW-DF2, so their agreement shows little, and RPBE has no dispersion, so it binds large fragments too weakly. A star marks what is adsorbed. Each fragment is alone in its cell on a clean face, where a film that grows is crowded and rough. Energies are electronic, with no zero-point energy unless they say so. The slab is Al48Ni36, with its lowest 48 atoms held, in a cell of 1.00 nm² by 27.5 Å, with a dipole correction. Its k-mesh is 2×2 shifted for structures and 3×3 shifted for energies, which are extrapolated from a Gaussian smearing of 0.2 eV. Each energy had a search for lower electronic states. rev-vdW-DF2's also tested for a magnet, and the other methods have spin only where it found one. Free molecules and solids were relaxed in rev-vdW-DF2 too, in cells and meshes of their own, and each method has one cutoff for them and the slab. Atoms count as bonded within 1.22 times the sum of their covalent radii plus 0.1 Å, and hollows of different stacking aren't told apart. Wavenumbers are with the slab held still, so by the reduced mass the stretch of a bond to one of its atoms is too low, by up to about half where that atom is much the lighter.", "search": "The learned potential PET-MAD relaxed 112 starts, which were made by docking it at random sites. It then tried 96 changes to the lowest. Another learned potential relaxed 144 more starts. DFT relaxed 5 of the proposed structures.", "known_errors": ["Against 9 binding energies of H, O and small molecules on Ru, Rh and Ir, derived from measurements, the mean absolute error was 0.33 eV (29% of the mean size) in rev-vdW-DF2, 0.49 (43%) in r²SCAN+rVV10, 0.33 (29%) in optB88-vdW and 0.29 (25%) in RPBE. In rev-vdW-DF2, all of them were too strong. RPBE's error is mostly that of NH₃ and two alkanes, which it binds too weakly or not at all. In rev-vdW-DF2, 7 differences between them of over 0.2 eV (0.61 on average) were 25% off, and 100% had the right sign. So rev-vdW-DF2 missed our pass mark (0.2 eV and 25%, with differences under 50% off and 85% right in sign). Trends between faces are barely tested. No measured case had a halogen, a precursor or a large ligand, or was on Mo or a compound.", "In all 26 whole reactions that were checked against tabulated enthalpies (of metal halides, carbonyls and RuO₄), all four methods put the way from the gaseous precursor to the film too far uphill, by a mean 1.6 to 1.9 eV a molecule (47% to 57% of the mean size). Their spread doesn't show this error, and how it's shared among the steps is unknown.", "A random 75 early fragments were searched again, about three times as hard and from another seed. In rev-vdW-DF2 that found a state over 0.1 eV lower (3% of a mean formation energy) in 6 of them, by at most 0.8 eV. The larger ones among them had had about 50 to 65 starts on PET-MAD, where later ones have 112."], "first_starts_that_became_something_else_on_PET-MAD": {"NiH(CH3C(CH)CH3)*": 1}, "formation_energy_eV": {"reaction": "Ni(solid) + 4 CH4(g) → Ni(CH3C(CH2)CH3)* + 4 H2(g)", "rev-vdW-DF2": 1.5, "r²SCAN+rVV10": 1.86, "optB88-vdW": 1.43, "RPBE": 2.56, "range": "1.13 eV, 61% of their mean size (0.43 eV without RPBE)", "signs": "agree"}, "in_rev-vdW-DF2": {"bonded": "Ni to 4 Al and 1 Ni; C to 1 Al", "bonds_to_the_slab_Å": {"Ni1–Al(s)": [2.3, 2.34, 2.37, 2.38], "Ni1–Ni(s)": [2.67], "C2–Al(s)": [2.34]}, "own_bonds_Å": {"Ni1–C2": 2.07, "Ni1–C5": 1.96, "C2–C5": 1.46, "C5–C6": 1.51, "C5–C10": 1.51}, "bader_charge_e": -1.88, "bader_charges_e": {"Ni1": -1.46, "C2": -0.42, "C5": -0.08, "C6": 0.03, "C10": 0.03}, "work_function_eV": {"clean": 4.22, "with_it": 4.0}, "d_band_centre_of_the_bonded_atoms_when_clean_eV": -1.98, "largest_move_of_a_slab_atom_Å": 0.13, "wavenumbers_cm-1": "39 67 74 137 141 191 219 226 238 275 377 390 422 500 753 757 917 920 950 999 1003 1046 1229 1266 1344 1356 1396 1410 1424 1431 1446 2879 2883 2916 2973 2976 2995 3014 3015", "poses_and_their_eV_above_it_on_the_structures_mesh": [["Ni to 4 Al and 1 Ni; C to 1 Al", 0.0], ["Ni to 4 Al and 1 Ni; C to 1 Al (×2)", 0.19]], "structure_Å": "Ni1 0.00 0.00 1.21; C2 -1.67 -0.33 2.39; H3 -2.43 0.46 2.49; H4 -2.08 -1.35 2.48; C5 -0.42 -0.10 3.12; C6 0.23 -1.27 3.82; H7 1.31 -1.12 3.93; H8 -0.20 -1.37 4.84; H9 0.06 -2.22 3.29; C10 -0.25 1.22 3.83; H11 -0.69 1.16 4.85; H12 0.82 1.48 3.95; H13 -0.74 2.05 3.30; Ni(s) 0.03 0.01 -1.46; Al(s) -1.96 -0.38 0.07; Al(s) 0.52 -1.99 0.02; Al(s) -0.29 2.04 0.02; Al(s) 2.04 0.41 0.13"}, "run_times": ["a search for a fragment's poses with the learned potential PET-MAD (97 atoms): 607 s on 16 vCPUs (AMD EPYC).", "relaxations with a learned potential, and not DFT (97 atoms): 15 s on one shared H100.", "rev-vdW-DF2 relaxation of a slab, 6 runs (84 to 97 atoms): 53 to 330 s each on 16 vCPUs (AMD EPYC, Intel Xeon).", "rev-vdW-DF2 single point on a slab, with a search for lower electronic states, 3 runs (84 to 97 atoms): 37 to 417 s each on 16 vCPUs (AMD EPYC, Intel Xeon).", "r²SCAN+rVV10 single point on a slab, with a search for lower electronic states, 2 runs (84 to 97 atoms): 130 to 150 s each on 16 vCPUs (AMD EPYC).", "optB88-vdW single point on a slab, with a search for lower electronic states, 2 runs (84 to 97 atoms): 54 to 73 s each on 16 vCPUs (AMD EPYC, Intel Xeon).", "RPBE single point on a slab, with a search for lower electronic states, 2 runs (84 to 97 atoms): 44 to 53 s each on 16 vCPUs (Intel Xeon).", "rev-vdW-DF2 force constants of an adsorbate by finite differences in the DFT code, 3 runs (97 atoms): 323 to 746 s each on 16 vCPUs (AMD EPYC)."]}